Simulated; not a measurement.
{"formula": "CrFe7", "space_group": "Fm-3m", "property": "plasma frequency and Fermi velocity", "method": {"name": "r²SCAN", "program": "The DFT code and BoltzTraP2 26.3.1", "known_error": "In our tests on 28 metals, its plasma frequencies missed the measured ones by 13% in the median and were mostly too high, most of all in the magnets Fe and FeSn, at 1.7 and 2.6 times the measured."}, "notes": ["BoltzTraP2 interpolated the bands from 195 irreducible k-points. The sums over the Fermi surface are at 300 K, without spin–orbit coupling. The plasma frequency is Drude's, unscreened. All electrons are taken to have one mean free path λ, which isn't calculated. Correlations that make electrons heavier are left out.", "These are the figures of the magnetic order that is given, and can change much with that order.", "The remaining notes are on the crystal's structure and ground state.", "r²SCAN puts the magnetic metals Cr, Fe and Co too low in energy beside many of their compounds, so one that has been made can seem unstable, most of all where that element is among its competing phases.", "r²SCAN can give a metal moments that are too large, or that the real one lacks, and can choose the wrong order."], "caution": "The crystal's structure or ground state is in some doubt; see the notes after the results.", "values": {"plasma_frequency_eV": 3.59, "rms_fermi_velocity_1e5_m_per_s": 2.72, "resistivity_times_mean_free_path_1e-16_ohm_m2": 14.1, "spin_polarisation_of_current_percent": 21}, "structure": {"cell": {"a": 7.3}, "sites": [["Cr", "4a", 0, 0, 0], ["Fe", "4b", 0.5, 0.5, 0.5], ["Fe", "24d", 0, 0.25, 0.25]], "relaxed_in": "r²SCAN", "starting_structure": "a calculated one from the Alexandria database"}, "ground_state": {"method": "r²SCAN", "program": "dft", "energy_above_hull_meV_per_atom": 160, "magnetic_order": "ferrimagnetic"}, "notes_on_the_results": {"notes": ["The mean plasma frequency is 2.79 eV for the majority spin and 2.25 eV for the minority spin, which add in squares. In these sums the two spins have 0.07 and 0.74 states per eV and atom, with root-mean-square velocities of 7.05 and 1.79 × 10⁵ m/s. With one relaxation time, the current's spin polarisation is 21%, in favour of the majority spin.", "The remaining notes are on the crystal's structure and ground state.", "Another structure of this formula, one from Alexandria in space group I4/mmm, lies 129 meV per atom below the crystal."]}, "run_times": {"this_property": ["r²SCAN single point with band energies, 2 runs (8 atoms, 1,024 k-points, spin-polarised): 22 s (bands at 35 k-points) and 29 s (bands at 84 k-points) on 4 vCPUs (Intel Xeon).", "r²SCAN single point with band energies, 3 runs (8 atoms, 1,024 k-points, spin-polarised): from 18 s (bands at 195 k-points) to 26 s (bands at 320 k-points) on 16 vCPUs (Intel Xeon), summing to 66 s.", "BoltzTraP2, band interpolation and Boltzmann transport, 3 runs (8 atoms, 16 bands): from 17 s (35 irreducible k-points) to 34 s (84 irreducible k-points) on 4 vCPUs (Intel Xeon), summing to 69 s.", "Together these used 26 vCPU-minutes."]}}